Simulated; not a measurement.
{"subject": "Segregation of Nb to the coincidence interface of Cu(111) with Ti-terminated TiN(111)", "series": ["Guests at the coincidence interface of Cu(111) with Ti-terminated TiN(111), in which the guest changes", "Nb at the interfaces of Cu (fcc), in which the other material or the faces that meet changes"], "method": "Plane-wave PAW r²SCAN, at a cutoff of 510 eV, with no spin–orbit coupling, zero-point energy or entropy. The periodic cell has 147 sites and one guest for every 0.66 nm² of the interface, 8.8 Å from its images. Its size is fixed, and its second interface, whose atoms are held, is 14.7 Å away across the Cu. The learned potential PET-MAD proposed forms at the interface from 19 starts. r²SCAN relaxed 6 of those forms, mostly the likeliest to be lowest. The perfect crystal, in a cell of 108 sites, was searched likewise. The starts had the guest both on sites and in holes, and an atom that it replaces goes to the perfect crystal. A guest beside a vacancy wasn't tried, and a large one may lie lower there. Nor was it tried on the sites of the TiN or inside that, where it may lie lower. Relaxations ran to 0.015 eV/Å, looser than the program's default, on 6 k-points with a Gaussian smearing of 0.25 eV. Each energy is a single point on 35 k-points, at a smearing of 0.15 eV, with a search for lower electronic states, extrapolated to no smearing. In those the program solves a few k-points and interpolates to the rest, which isn't its default, and the search's trials take a coarser mesh. The other cells' meshes are about as dense. The other methods are such single points on r²SCAN's lowest structures, scaled to their own volume of Cu: PBEsol (480 eV, lengths × 0.9964) and RPBE (480 eV, lengths × 1.0269). Neighbours are an element's atoms up to 1.25 times as far as its nearest. A segregation energy is a form's energy less that of the guest's lowest form in the perfect crystal, so a negative one means that the interface binds it. Whether the guest would dissolve or precipitate isn't tested.", "known_errors": "In our tests on 6 cases at interfaces, twice the area moved the lowest segregation energy by 0.04 eV on average (8% of the mean size, and at most 0.11 eV), and the change in the work of separation by 0.07 eV on average (8% of the mean size, and at most 0.18 eV). Harder searches on other potentials found a form over 0.05 eV lower, in the bulk or at the interface, in none of 20 random cases, and on the faces in 4 of 20. None of those tests had a compound wire or SiO2. ", "lab_check": "Too few measurements could be compared to pass or fail our segregation energies at interfaces. Against the only one, a loosely measured enthalpy at Al's interface with Al₂O₃, r²SCAN bound the guest too weakly, by 57% of the measured size.", "clean_interface": {"method": "r²SCAN", "surface_cells_of_wire_and_partner": [4, 3], "angle_between_their_shortest_lattice_vectors_deg": 30.0, "wire_strain_percent": 0, "partner_principal_strains_percent": [-2.4, -2.4], "wire_thickness_A": 14.7, "partner_thickness_A": 9.6, "wire_atoms_in_a_full_layer": 12, "wire_atoms_added_at_the_interface": 0, "wires_outer_layers": [{"atoms": 12, "spacing_from_the_partners_first_layer_A": 2.27}], "pairs_across_the_interface": {"Cu-N": {"shortest_A": 3.52}, "Cu-Ti": {"shortest_A": 2.5, "within_3.5_A": {"pairs_per_nm2": 54.2, "mean_A": 2.87}}}, "work_of_separation_J_m2": 3.65, "work_of_parting_one_layer_within_the_wire_J_m2": 3.0, "found_by": "learned potentials' searches over translations and the number of the wire's atoms, with the lowest forms relaxed in r²SCAN. The orientation and termination were chosen, and the interface was kept sharp."}, "in_the_perfect_crystal": [{"form": "in place of Cu", "r²SCAN": {"site_without_the_guest": {"neighbours": "12 Cu at a mean 2.53 Å", "Voronoi_volume_A3": 11.4}, "guest_to_neighbours_A": {"Cu": [2.59, 2.59, 2.59, 2.59, 2.6, 2.6, 2.6, 2.6, 2.6, 2.6, 2.6, 2.6]}, "guest_Voronoi_volume_A3": 12.4, "largest_move_of_the_host_A": 0.07, "guest_Bader_charge_e": 1.1, "guest_Hirshfeld_moment_muB": 0.0}, "PBEsol": {"guest_Hirshfeld_moment_muB": 0.0}, "RPBE": {"guest_Hirshfeld_moment_muB": 0.0}}], "at_the_interface": [{"form": "in place of Cu, 1.2 Å from the plane (the roomiest site)", "such_places_per_nm2": 13.55, "r²SCAN": {"site_without_the_guest": {"neighbours": "9 Cu at a mean 2.54 Å and 2 Ti at a mean 2.81 Å", "Voronoi_volume_A3": 12.5}, "guest_to_neighbours_A": {"Ti": [2.52], "Cu": [2.54, 2.57, 2.61, 2.62, 2.62, 2.63, 2.63, 2.63, 2.63]}, "guest_Voronoi_volume_A3": 13.5, "largest_move_of_the_host_A": 0.26, "guest_Bader_charge_e": 0.63, "guest_Hirshfeld_moment_muB": 0.0, "segregation_energy_eV": -0.63}, "PBEsol": {"guest_Hirshfeld_moment_muB": 0.0}, "RPBE": {"guest_Hirshfeld_moment_muB": 0.0}}, {"form": "in place of Cu, 1.1 Å from the plane", "such_places_per_nm2": 4.52, "r²SCAN": {"site_without_the_guest": {"neighbours": "9 Cu at a mean 2.55 Å and 3 Ti at a mean 2.75 Å", "Voronoi_volume_A3": 12.3}, "guest_to_neighbours_A": {"Cu": [2.5, 2.51, 2.51, 2.63, 2.63, 2.63, 2.68, 2.68, 2.68], "Ti": [2.83, 2.84, 2.85]}, "guest_Voronoi_volume_A3": 13.2, "largest_move_of_the_host_A": 0.15, "guest_Bader_charge_e": 0.41, "guest_Hirshfeld_moment_muB": 0.0, "segregation_energy_eV": -0.19}}, {"form": "in place of Cu, 3.2 Å from the plane (the tightest site)", "such_places_per_nm2": 4.52, "r²SCAN": {"site_without_the_guest": {"neighbours": "12 Cu at a mean 2.53 Å", "Voronoi_volume_A3": 11.4}, "guest_to_neighbours_A": {"Cu": [2.57, 2.57, 2.57, 2.6, 2.61, 2.61, 2.61, 2.61, 2.61, 2.61, 2.61, 2.61]}, "guest_Voronoi_volume_A3": 12.4, "largest_move_of_the_host_A": 0.11, "guest_Bader_charge_e": 1.09, "guest_Hirshfeld_moment_muB": 0.0, "segregation_energy_eV": -0.18}}, {"form": "in place of Cu, 3.2 Å from the plane", "such_places_per_nm2": 13.55, "r²SCAN": {"site_without_the_guest": {"neighbours": "12 Cu at a mean 2.54 Å", "Voronoi_volume_A3": 11.5}, "guest_to_neighbours_A": {"Cu": [2.57, 2.57, 2.59, 2.59, 2.59, 2.59, 2.6, 2.62, 2.62, 2.62, 2.63, 2.64]}, "guest_Voronoi_volume_A3": 12.4, "largest_move_of_the_host_A": 0.21, "guest_Bader_charge_e": 1.09, "guest_Hirshfeld_moment_muB": 0.0, "segregation_energy_eV": -0.05}}, {"form": "interstitial, 1.3 Å from the plane", "such_places_per_nm2": 4.52, "r²SCAN": {"nearest_site_of_the_clean_cell_A": 1.46, "guest_to_neighbours_A": {"Cu": [2.4, 2.47, 2.47, 2.47, 2.6, 2.6, 2.6], "Ti": [2.96, 2.97, 2.97]}, "guest_Voronoi_volume_A3": 13.6, "largest_move_of_the_host_A": 1.03, "guest_Bader_charge_e": 0.74, "guest_Hirshfeld_moment_muB": 0.0, "segregation_energy_eV": 0.84}}, {"form": "near a site of Cu, whose atom it has pushed into a hole, 1.2 Å from the plane", "such_places_per_nm2": 13.55, "r²SCAN": {"site_without_the_guest": {"neighbours": "9 Cu at a mean 2.54 Å and 2 Ti at a mean 2.81 Å", "Voronoi_volume_A3": 12.5}, "guest_off_that_site_A": 0.95, "guest_to_neighbours_A": {"Cu": [2.43, 2.44, 2.46, 2.48, 2.49, 2.61, 2.68, 2.73, 2.88], "Ti": [2.72, 2.89, 3.39]}, "guest_Voronoi_volume_A3": 13.0, "largest_move_of_the_host_but_for_the_pushed_atom_A": 0.93, "guest_Bader_charge_e": 0.65, "guest_Hirshfeld_moment_muB": 0.0, "segregation_energy_eV": 0.99}}], "lowest_form": {"segregation_energy_eV": {"r²SCAN": -0.63, "PBEsol": -0.54, "RPBE": -0.62}, "agreement": "The methods agree on the sign. In r²SCAN, PBEsol and RPBE the interface binds the guest. They span 0.09 eV, or 14% of the largest."}, "cohesion": {"method": "The cell is parted between its two materials by 13 Å of vacuum, with a dipole correction, and relaxed. The change in the work of separation is the guest's energy on the faces less that in its lowest form at the interface (Rice and Wang's measure), so a positive one strengthens it and a negative one embrittles it. This is ideal brittle parting, with no plasticity, and it matters only as far as the guest gathers there. r²SCAN relaxed 3 of the potential's forms on the faces. The two materials stay joined at the cell's second interface.", "lab_check": "This sort missed its lab check, of the sign of a guest's effect on adhesion. With the guest in the lowest form that counted on either face, r²SCAN (in some cases r²SCAN+rVV10) had the right sign in 12 of 13 cases where it lowers a measured adhesion, and in 6 of 11 where it raises one (3 of 11 before we found values on oxides' faces unsound, and stopped counting them). With the guest kept on the wire's face those were 9 of 13 and 9 of 11. Most of the measurements are loose, and a bare face can be far more reactive than a real one.", "doubts": ["Some of these results are doubtful; see the notes after them."], "with_the_guest_on_the_face_of_the_wire": {"form": "in place of Cu, 1.9 Å beneath the outermost plane of the face of Cu", "r²SCAN": {"site_without_the_guest": {"neighbours": "12 Cu at a mean 2.52 Å", "Voronoi_volume_A3": 11.3}, "guest_to_neighbours_A": {"Cu": [2.56, 2.56, 2.56, 2.59, 2.59, 2.59, 2.59, 2.59, 2.59, 2.68, 2.68, 2.68]}, "guest_Voronoi_volume_A3": 12.4, "largest_move_of_the_host_A": 0.22, "guest_Bader_charge_e": 1.13, "guest_Hirshfeld_moment_muB": 0.0, "change_in_work_function_eV": -0.02, "segregation_energy_eV": -0.03}, "PBEsol": {"guest_Hirshfeld_moment_muB": 0.0}, "RPBE": {"guest_Hirshfeld_moment_muB": 0.0}, "change_in_work_of_separation_eV_per_guest": {"r²SCAN": 0.6, "PBEsol": 0.51, "RPBE": 0.59}, "at_this_coverage": {"r²SCAN": {"J_m2": 0.14, "percent_of_the_clean_work": 4.0}}, "agreement": "The methods agree on the sign. In r²SCAN, PBEsol and RPBE it raises the work of separation of the interface. They span 0.09 eV, or 15% of the largest."}, "with_the_guest_on_the_face_of_the_other_material": {"form": "added, 2.0 Å beyond the outermost plane of the face of TiN", "r²SCAN": {"guest_to_neighbours_A": {"Ti": [2.64, 2.64, 2.64]}, "largest_move_of_the_host_A": 0.05, "guest_Bader_charge_e": -0.59, "guest_Hirshfeld_moment_muB": 2.26, "change_in_work_function_eV": -0.87, "segregation_energy_eV": 0.09}, "PBEsol": {"guest_Hirshfeld_moment_muB": 1.84}, "RPBE": {"guest_Hirshfeld_moment_muB": 2.12}, "change_in_work_of_separation_eV_per_guest": {"r²SCAN": 0.72, "PBEsol": 1.21, "RPBE": 1.0}, "at_this_coverage": {"r²SCAN": {"J_m2": 0.17, "percent_of_the_clean_work": 4.8}}, "agreement": "The methods agree on the sign. In r²SCAN, PBEsol and RPBE it raises the work of this parting, which isn't the easiest. They span 0.49 eV, or 40% of the largest."}, "notes_on_the_results": {"doubts": ["In r²SCAN, PBEsol and RPBE, on the faces, the cell without the guest is magnetic, and the guest can change its moments.", "The clean Cu parts more easily within itself, so this isn't where the joint would break, and its own atoms may also gain by staying on the other face."]}}, "structure": {"about": "The lowest form at the interface, relaxed in r²SCAN, in Å, from the guest outwards. The interface is normal to z.", "cell": [[7.585, 4.379, 0.0], [-7.585, 4.379, 0.0], [0.0, 0.0, 24.258]], "atoms": "Nb 0.00 0.00 0.00; Ti -0.81 -0.07 2.39; Cu 2.54 0.00 0.08; Cu 1.24 0.74 -2.13; Cu 1.17 2.33 0.01; Cu -1.52 2.13 0.00; Cu 1.11 -2.38 0.00; Cu -1.46 -2.18 0.01; Cu -0.09 -1.53 -2.14; Cu -1.37 0.71 -2.14; Cu -2.63 -0.03 0.10; Ti 1.75 1.36 2.29; Ti 1.75 -1.48 2.28; Cu 2.40 -1.48 -2.05; Cu -0.11 2.87 -2.05; N 0.91 -0.06 3.50; Cu -2.62 -1.47 -2.07; Ti -0.75 2.86 2.28; Ti -0.75 -2.99 2.29; N -1.62 1.43 3.48; N -1.62 -1.55 3.48; Cu 3.60 -2.13 0.03; Cu 3.63 2.10 0.00; Ti -3.28 1.38 2.30; Ti -3.28 -1.50 2.29; Cu 3.73 0.69 -2.09; Cu 2.46 2.90 -2.10; Cu -0.05 1.43 -4.16; Cu 1.21 -0.76 -4.16; Cu -1.32 -0.77 -4.16; Cu -3.85 0.73 -2.08; N 0.92 2.85 3.45; N 0.92 -2.97 3.44; Ti 4.26 -0.06 2.29; Ti 0.06 1.41 4.69; Ti 0.06 -1.53 4.69; Cu -5.02 -0.01 -0.04; Cu 2.49 1.43 -4.17; N 3.44 1.40 3.45; Cu 5.07 -0.01 -0.04; N 3.44 -1.52 3.45; Cu -2.59 1.44 -4.18; Cu -0.05 -2.97 -4.17; Ti -2.47 -0.06 4.69; Ti 2.60 -0.06 4.68; N -4.16 -0.06 3.44; Cu 4.95 -1.48 -2.09; Cu 1.20 3.60 -4.14; Cu 3.73 -0.76 -4.14; Cu 2.47 -2.95 -4.13; Cu -1.32 3.61 -4.14; Cu -3.84 -0.75 -4.14; N -0.79 -0.06 5.95; Ti -2.46 2.86 4.67; Ti 2.59 2.86 4.67; Cu -0.03 -0.04 -6.22; Ti -5.86 -0.06 2.29; N 1.75 1.40 5.95; Ti 0.07 4.32 4.67; N 1.75 -1.52 5.95; N -0.78 2.87 5.95; Cu 6.27 0.70 -2.09; Cu 5.01 1.43 -4.14; Cu 1.24 2.15 -6.21; Cu 2.50 -0.04 -6.21; Cu -1.29 2.15 -6.21; N -0.78 -2.98 5.95; Cu 1.24 -2.23 -6.21; Cu -2.56 -0.04 -6.21; Cu -1.29 -2.23 -6.21; Cu -6.39 0.65 -2.08; N 5.96 -0.06 3.43; N -3.31 1.40 5.95; Ti -4.99 1.40 4.66; N -3.31 -1.52 5.95; Ti 5.12 1.40 4.67; Ti 0.89 -0.06 7.22; N 4.27 -0.06 5.95; Cu 7.48 -0.05 0.09; Ti -1.63 1.41 7.22; Ti -1.63 -1.52 7.22; Cu -0.03 4.33 -6.21; Cu 3.77 2.16 -6.21; Cu -3.83 2.15 -6.21; Ti 0.90 2.86 7.22; Ti 0.90 -2.97 7.22; Cu 5.03 -0.04 -6.20; Cu -5.09 -0.04 -6.20; Ti 3.43 1.41 7.22; Ti 3.43 -1.52 7.22; N -5.84 -0.06 5.94; Ti -4.17 -0.06 7.21; Cu 1.26 0.68 -8.26; Cu -1.27 0.69 -8.27; Cu 0.00 -1.51 -8.27; N 0.05 1.40 8.45; N 0.05 -1.51 8.45; Cu 0.00 2.87 -8.27; N -2.48 -0.05 8.41; Cu -2.52 -1.50 -8.27; Cu 2.53 -1.50 -8.27; N 2.58 -0.05 8.41; Cu 2.52 2.88 -8.27; Cu -2.53 2.87 -8.27; Cu 3.79 0.69 -8.26; Cu -3.80 0.68 -8.26; N -2.48 2.86 8.45; N 2.58 2.86 8.45; Ti 5.95 -0.06 7.21; N 0.05 4.32 8.41; Ti -0.82 -0.05 9.59; Ti 1.75 1.38 9.59; Ti 1.75 -1.49 9.59; N -5.00 1.40 8.45; N 5.11 1.40 8.45; Ti -0.78 2.89 9.59; Ti -0.78 -3.00 9.59; Ti -3.30 1.38 9.59; Ti -3.30 -1.49 9.59; Cu 0.02 1.41 -10.32; Cu 6.31 0.68 -8.26; Cu -1.23 -0.75 -10.32; Cu -6.33 0.69 -8.26; Cu 1.31 -0.80 -10.32; Ti 4.23 -0.05 9.59; Cu 2.52 1.40 -10.32; Cu -2.54 1.40 -10.33; Cu -0.01 -2.98 -10.33; Cu -1.22 3.58 -10.32; Cu -3.75 -0.80 -10.32; Cu 1.29 3.63 -10.32; Cu 3.82 -0.75 -10.32; Ti -5.88 -0.05 9.59; Cu -5.03 1.41 -10.32; Cu 5.08 1.41 -10.32; Cu 0.19 -0.05 11.87; Cu -2.48 -0.05 11.80; Cu 2.58 -0.05 11.80; Cu -1.28 2.02 11.87; Cu -1.28 -2.13 11.87; Cu 1.24 2.25 11.87; Cu 1.25 -2.36 11.87; Cu 0.05 4.32 11.80; Cu 3.78 2.02 11.87; Cu 3.77 -2.13 11.87; Cu -4.87 -0.05 11.87; Cu 5.24 -0.05 11.87"}, "run_times": ["relaxations with the learned potential PET-MAD, which propose the guest's sites, 3 runs (108 to 147 atoms): 104 to 286 s each on 16 vCPUs (AMD EPYC).", "r²SCAN relaxation, 7 runs (108 to 147 atoms): 95 to 1,637 s each on 8 vCPUs (AMD EPYC, Intel Xeon).", "r²SCAN relaxation, in which at least one calculation stopped for want of memory: 355 s on 8 vCPUs (AMD EPYC).", "r²SCAN relaxation, 7 runs (109 to 148 atoms): 261 to 1,368 s each on 16 vCPUs (AMD EPYC, Intel Xeon).", "r²SCAN single point, with a search for lower electronic states, in the DFT code, 3 runs (108 to 147 atoms): 36 to 212 s each on one H200.", "r²SCAN single point, with a search for lower electronic states, in the DFT code, 5 runs (108 to 148 atoms): 30 to 265 s each on one H100.", "PBEsol stresses of the perfect crystal, for its lattice, in the DFT code (1 atoms): 4 s on 16 vCPUs (AMD EPYC).", "PBEsol single point, with a search for lower electronic states, in the DFT code (108 atoms): 1,227 s on 16 vCPUs (Intel Xeon).", "PBEsol single point, with a search for lower electronic states, in the DFT code, 3 runs (108 to 147 atoms): 22 to 71 s each on one H200.", "RPBE stresses of the perfect crystal, for its lattice, in the DFT code (1 atoms): 5 s on 16 vCPUs (AMD EPYC).", "RPBE single point, with a search for lower electronic states, in the DFT code (108 atoms): 786 s on 16 vCPUs (Intel Xeon).", "RPBE single point, with a search for lower electronic states, in the DFT code, 5 runs (108 to 148 atoms): 30 to 123 s each on one H100.", "r²SCAN single point, with a search for lower electronic states, in the DFT code, 6 runs (147 to 148 atoms): 706 to 1,346 s each on 32 vCPUs (AMD EPYC, Intel Xeon).", "PBEsol single point, with a search for lower electronic states, in the DFT code, 4 runs (147 to 148 atoms): 34 to 126 s each on one H100.", "RPBE single point, with a search for lower electronic states, in the DFT code, 2 runs (147 atoms): 28 to 65 s each on one H200.", "r²SCAN relaxation, 6 runs (147 to 148 atoms): 29 to 54 s each on one H100."]}